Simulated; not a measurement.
{"formula": "AgHg2AlS4", "space_group": "I-42m", "property": "Pockels effect", "method": {"name": "r²SCAN perturbation theory for χ⁽²⁾, the Raman tensors, the Born charges and the vibrations at Γ, in a clamped cell at 0 K and at low optical frequency", "program": "The DFT code, with our own scripts for combining those by Veithen, Gonze and Ghosez's formula", "known_error": "In our tests on three crystals whose gaps in r²SCAN are under 1.5 eV, CdSe's r was 0.9 times the measured one, GaAs's 1.4 times, and CuCl's had the wrong sign."}, "notes": ["r is in Voigt's notation, with x, y and z along a, b and c. Symmetry gives the entries that aren't listed, and all change sign in the inverted crystal.", "Each largest value is over all polarisations of the light and directions of the field. The field's sense, which isn't given, is the one that makes r positive, and its parts' signs follow that.", "A field E changes the refractive index n by −n³rE/2.", "The tests that give the known error had no compound of Hg.", "The values leave out spin–orbit coupling.", "The remaining notes are on the crystal's structure and ground state.", "r²SCAN puts Cu's and Ag's filled d levels too high, so such a compound's gap is typically 0.6 to 1.1 eV too narrow, and can close."], "values": {"largest_r_pm_per_V": 13.0, "largest_n3r_pm_per_V": 237, "largest_n3r_over_the_permittivity_along_the_field_pm_per_V": 14.1, "of_the_largest_r": {"light_polarised": "at θ = 47° from z and φ = 45° from x", "field": "at θ = 75° from z and φ = 45° from x", "electrons_part_pm_per_V": 3.49, "ions_part_pm_per_V": 9.48, "clamped_permittivity_along_the_field": 17.4, "vibrations_that_give_most": [{"frequency_cm-1": 130, "part_pm_per_V": 3.81, "kinetic_energy": "45% on S, 28% on Ag, 15% on Al and 12% on Hg"}, {"frequency_cm-1": 25, "part_pm_per_V": 2.98, "kinetic_energy": "49% on Ag, 37% on Hg and 12% on S"}, {"frequency_cm-1": 56, "part_pm_per_V": 2.37, "kinetic_energy": "82% on Hg"}]}, "of_the_largest_n3r_over_the_permittivity": {"light_polarised": "at θ = 51° from z and φ = 45° from x", "field": "at θ = 55° from z and φ = 45° from x", "refractive_index": 2.637, "r_pm_per_V": 12.2, "electrons_part_pm_per_V": 3.62, "ions_part_pm_per_V": 8.62, "clamped_permittivity_along_the_field": 16.0, "vibrations_that_give_most": [{"frequency_cm-1": 130, "part_pm_per_V": 3.17, "kinetic_energy": "45% on S, 28% on Ag, 15% on Al and 12% on Hg"}, {"frequency_cm-1": 25, "part_pm_per_V": 2.48, "kinetic_energy": "49% on Ag, 37% on Hg and 12% on S"}]}, "r_pm_per_V": {"r41": 12.6, "r63": 6.31}, "electrons_parts_pm_per_V": {"r41": 3.18, "r63": 3.11}, "ions_parts_pm_per_V": {"r41": 9.38, "r63": 3.2}, "refractive_indices_for_light_polarised": {"across c": 2.65, "along c": 2.619}}, "structure": {"cell": {"a": 5.837, "c": 11.056}, "sites": [["Ag", "2a", 0, 0, 0], ["Hg", "4d", 0, 0.5, 0.25], ["Al", "2b", 0, 0, 0.5], ["S", "8i", 0.2283, 0.2283, 0.3865]], "relaxed_in": "r²SCAN", "starting_structure": "a calculated one, made by putting other elements into a structure from the Materials Project or the Crystallography Open Database and relaxing it with the learned potential PET-OMat"}, "ground_state": {"method": "r²SCAN", "program": "dft", "energy_above_hull_meV_per_atom": 22, "magnetic_order": "none"}, "notes_on_the_results": {"notes": ["The electrons' response keeps r²SCAN's own gap, which is about 0.9 eV on its k-mesh, though a mesh can miss the band edges. The cell is clamped, as above its acoustic resonances, so the part that a piezoelectric strain adds is left out.", "The product n³r is largest for about the same light and field as r."]}, "run_times": {"this_property": ["r²SCAN DFPT Raman tensors and χ⁽²⁾ with their ground state (8 atoms, 4×4×4 k-mesh, 9×9×9 k-mesh for the density and further k-points of its own for the field's response): 3.4 min on 16 vCPUs (AMD EPYC).", "r²SCAN DFPT Γ-point phonons, permittivity and Born charges with their ground state (8 atoms, 147 k-points, 8×8×8 k-mesh for the density and further k-points of its own for the field's response): 38 s on 16 vCPUs (AMD EPYC).", "r²SCAN DFPT Γ-point phonons with their ground state (8 atoms, 432 k-points): 45 s on 16 vCPUs (AMD EPYC).", "Together these used 77 vCPU-minutes."]}}